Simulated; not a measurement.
{"series": "CH2CH2I* → CH2ICH* + H*, on the clean faces of conductors", "what_changes": "the face", "about": "These values are gathered from the members' own records, and the series may have further members that aren't given here. A pair of members is compared in the methods that have both. The methods disagree on it if two put it in opposite orders, each by more than any stated margin, and it's otherwise too close to tell if one is within that margin. Signs are counted likewise. A percentage is null where the mean size is within the margin. Agreement between methods doesn't show that they're right.", "quantities": [{"quantity": "the barrier, as the rise from the reactants to the highest of them, the top and the products, in eV", "methods_and_checks": ["Plane-wave PAW DFT. rev-vdW-DF2 made the structures and vibrations, from starts that learned potentials proposed, and r²SCAN+rVV10, optB88-vdW and RPBE are single points on those structures. optB88-vdW is close kin to rev-vdW-DF2, so their agreement shows little, and RPBE has no dispersion, so it binds large fragments too weakly. A star marks what is adsorbed. Each fragment is alone in its cell on a clean face, where a film that grows is crowded and rough. Energies are electronic, with no zero-point energy unless they say so. Against 15 barriers of small molecules on Ru, Rh, Ir and NiAl, derived from measurements (three are those of functionals that match molecular beams, one of them RPBE), the mean absolute error was 0.41 eV (46% of the mean size) in rev-vdW-DF2, 0.50 (55%) in r²SCAN+rVV10, 0.35 (39%) in optB88-vdW and 0.16 (18%) in RPBE. On average rev-vdW-DF2 put the 7 from the gas 0.56 eV (77%) too low, the 5 splittings on the surface 0.29 eV (31%) too low and the 3 recombinations 0.28 eV (22%) too high. In rev-vdW-DF2, 29 differences between them of over 0.2 eV (0.87 on average) were 58% off, and 86% had the right sign. So rev-vdW-DF2 missed our pass mark (0.2 eV and 25%, with differences under 50% off and 85% right in sign). RPBE met it. Trends between faces are barely tested. No measured case had a halogen, a precursor or a large ligand, or was on Mo or a silicide."], "members": [{"member": "Mo(110)", "rev-vdW-DF2": 0.49, "r²SCAN+rVV10": 0.51, "optB88-vdW": 0.53, "RPBE": 0.56}, {"member": "W(110)", "note": "On the lowest proposed path DFT couldn't converge this step's saddle, so the barrier is only an estimate, which may be too high or too low. ", "rev-vdW-DF2": 0.15, "r²SCAN+rVV10": 0.24, "optB88-vdW": 0.07, "RPBE": 0.07}], "agreement": {"margin": 0.05, "all methods but RPBE": {"on_each_member's_sign": {"agree": 2, "disagree": 0}, "on_each_pair's_order": {"agree": 1, "disagree": 0}}, "all methods": {"on_each_member's_sign": {"agree": 2, "disagree": 0}, "on_each_pair's_order": {"agree": 1, "disagree": 0}}, "r²SCAN+rVV10 against rev-vdW-DF2": {"on_each_member's_sign": {"agree": 2, "disagree": 0}, "on_each_pair's_order": {"agree": 1, "disagree": 0}, "mean_difference": 0.055, "mean_absolute_difference_as_percent_of_the_mean_size": 17.2, "mean_absolute_difference_in_changes_between_members_as_percent_of_their_mean_size": 20.6}, "optB88-vdW against rev-vdW-DF2": {"on_each_member's_sign": {"agree": 2, "disagree": 0}, "on_each_pair's_order": {"agree": 1, "disagree": 0}, "mean_difference": -0.02, "mean_absolute_difference_as_percent_of_the_mean_size": 18.8, "mean_absolute_difference_in_changes_between_members_as_percent_of_their_mean_size": 35.3}, "RPBE against rev-vdW-DF2": {"on_each_member's_sign": {"agree": 2, "disagree": 0}, "on_each_pair's_order": {"agree": 1, "disagree": 0}, "mean_difference": -0.005, "mean_absolute_difference_as_percent_of_the_mean_size": 23.4, "mean_absolute_difference_in_changes_between_members_as_percent_of_their_mean_size": 44.1}}}]}